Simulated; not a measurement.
{"formula": "K3PmY2Se6", "space_group": "C2/m", "property": "relaxed structure and formation energy", "method": {"name": "r²SCAN+rVV10", "program": "our DFT code"}, "notes": ["A learned potential took the relaxation's first steps, and DFT finished it. No distortion of lower symmetry was looked for, except any that an order of spins or orbitals brings, so the crystal may be unstable against one.", "The hull is built from a list of measured and predicted phases of these elements, in the same method. Most of those were relaxed by a learned potential and then loosely by DFT, which in a few left the potential's cell as it was.", "The density takes Pm's mass number as 145.", "A label such as K1 counts that element's sites, in the structure's order.", "The formation energy is relative to bcc K, double hcp Pm, hcp Y (ferromagnetic in r²SCAN+rVV10, unlike the real metal; the moments lower that metal by about 40 meV per Y atom) and trigonal Se.", "Our list of phases has no other structure of this formula, so none was compared.", "Pm is calculated as trivalent, with its 4f electrons held in the core, so their moment and levels are left out. Its PAW file is pslibrary's, regenerated with an added f projector that was set by agreement with VASP.", "Holding 4f in the core leaves false steps in formation energy from one lanthanide to the next. The energy above the hull mostly cancels these steps. A frozen 4f shell overstates the lanthanides' contraction. In our r²SCAN tests against measured cells, insulators' volumes were typically 2% too large with Pr or Nd and 1 to 2% too small with Dy to Tm, against 0.5% too large with Y, La or Lu.", "Promethium has no stable isotope, so this crystal is radioactive.", "The gap in r²SCAN+rVV10 is usually too narrow, but the 4f levels that are left out, above all Pr's and Tb's, can really lie inside a wide gap, and make the real one narrower still."], "values": {"formation_energy_eV_per_atom": -2.052, "energy_above_hull_meV_per_atom": 2, "band_gap_eV": 2.24, "gap_is_direct": false, "least_direct_gap_eV": 2.69, "density_g_per_cm3": 4.35, "volume_Å3_per_atom": 29.05, "magnetic_order_without_4f_moments": "none", "dimensions_of_bonding": 3, "is_polar": false, "nearest_neighbours_Å": {"Y–Se": 2.88, "Pm–Se": 2.94, "K–Se": 3.25}, "neighbours": {"K1": "6 Se (2 at 3.25 and 4 at 3.29 Å) [KSe₆ octahedron, angles 79 to 101°]", "K2": "6 Se (2 at 3.25, 2 at 3.28 and 2 at 3.29 Å) [KSe₆ octahedron, angles 79 to 101°]", "Pm": "6 Se at 2.94 Å [PmSe₆ octahedron, angles 86 to 94°]", "Y": "6 Se (2 at 2.88 and 4 at 2.89 Å) [YSe₆ octahedron, angles 86 to 93°]", "Se1": "2 Y at 2.89 Å, 1 Pm at 2.94 Å and 3 K (1 at 3.25 and 2 at 3.28 Å)", "Se2": "2 Y at 2.88 and 2.89 Å, 1 Pm at 2.94 Å and 3 K (1 at 3.25 and 2 at 3.29 Å)"}, "lowest_mixture_of_other_formulas": [{"formula": "KYSe2", "space_group": "R-3m", "share_of_atoms": 0.667, "formation_energy_eV_per_atom": -2.06, "structure_is_by_analogy": true}, {"formula": "KPmSe2", "space_group": "R-3m", "share_of_atoms": 0.333, "formation_energy_eV_per_atom": -2.043, "structure_is_by_analogy": true}], "energy_above_that_mixture_meV_per_atom": 2}, "structure": {"cell": {"a": 7.297, "b": 12.64, "c": 7.941, "beta": 107.85}, "sites": [["K", "2a", 0, 0, 0], ["K", "4g", 0, 0.3347, 0], ["Pm", "2d", 0, 0.5, 0.5], ["Y", "4h", 0, 0.1669, 0.5], ["Se", "4i", 0.2305, 0, 0.7094], ["Se", "8j", 0.2397, 0.3304, 0.7098]], "relaxed_in": "r²SCAN+rVV10", "before_relaxation": {"source": "a calculated one from the Alexandria database", "space_group": "C2/m", "cell": {"a": 7.364, "b": 12.755, "c": 8.075, "beta": 107.7}, "sites": [["K", "2a", 0, 0, 0], ["K", "4g", 0, 0.3343, 0], ["Pm", "2d", 0, 0.5, 0.5], ["Y", "4h", 0, 0.1668, 0.5], ["Se", "4i", 0.2298, 0, 0.7068], ["Se", "8j", 0.2386, 0.3304, 0.7069]]}}, "notes_on_the_results": {"notes": ["Through its 6 Se, Pm shares edges with 6 Y. Through its 6 Se, Y shares edges with 3 Pm and 3 Y. That count leaves out K.", "No moments survive from a start with parallel spins.", "The band gap is indirect, from Γ to the zone-boundary point k = (0, 1, 0). The least direct gap lies at a point near k = (0, 0.85, 0). Here k is in the reciprocal axes of the conventional cell."], "on_the_method": {"known_error": "On compounds with a large volume per atom in our tests, it missed measured formation enthalpies by 0.06 eV per atom and volumes by 1.7% on average. Its competing phases and elements may have used any of our builds. Put on one zero, their energies agreed within 0.13 meV per atom in nine of ten, but about one magnetic run in fifty ended in another state."}}, "run_times": {"relaxation_and_ground_state": ["The learned potential PET-OMat, first guess at the structure, which DFT may not use (12 atoms): 13 s on 4 vCPUs (AMD EPYC).", "Our DFT code, r²SCAN+rVV10 single point (12 atoms, 24 k-points, spin-polarised): 24 s on 4 vCPUs (Intel Xeon).", "Our DFT code, r²SCAN+rVV10 single point (12 atoms, 108 k-points): 14 s on 16 vCPUs (Intel Xeon).", "Our DFT code, r²SCAN+rVV10 relaxation (12 atoms, 24 k-points, 5 steps): 11 s on 16 vCPUs (Intel Xeon).", "Our DFT code, r²SCAN+rVV10 single point with band energies, 2 runs (12 atoms, 30 k-points): 10 s (bands at 47 k-points) and 12 s (bands at 69 k-points) on 16 vCPUs (Intel Xeon).", "Our DFT code, r²SCAN+rVV10 single point with band energies (12 atoms, 30 k-points, bands at 23 k-points): 27 s on 4 vCPUs (Intel Xeon).", "Together these used 17 vCPU-minutes."]}}